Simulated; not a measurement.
{"formula": "TlMnCl3", "space_group": "Pm-3m", "property": "band gap", "method": {"name": "HSE06, without phonons or spin–orbit coupling, but for the values that name the coupling", "program": "dft", "known_error": "In our tests on 44 magnetic insulators of 3d metals, HSE06 missed the measured gap, mostly an edge of absorption, by 0.7 eV on average, and was usually too wide."}, "notes": ["Whether the gap is direct is judged in the zone of the magnetic cell, which is twice as large as the crystal's primitive cell and folds its bands.", "Excitations within a partly filled d shell can absorb light far below this gap.", "That is with the moments along c, and is only an estimate, since a magnet's band edges may be other states in the two methods.", "The remaining notes are on the crystal's structure and ground state.", "A real form can lie above another if it is made at high pressure or temperature. DFT can also misrank two forms, as r²SCAN puts rutile above anatase, and hcp Co above bcc.", "r²SCAN+U+rVV10 can choose the wrong magnetic order, or give one to a crystal that really has none."], "caution": "The crystal's structure or ground state is in some doubt; see the notes after the results.", "structure": {"cell": {"a": 4.989}, "sites": [["Tl", "1a", 0, 0, 0], ["Mn", "1b", 0.5, 0.5, 0.5], ["Cl", "3c", 0, 0.5, 0.5]], "relaxed_in": "r²SCAN+U+rVV10 (U = 1.7 eV on Mn)", "starting_structure": "a calculated one from the Materials Project"}, "values": {"band_gap_eV": 4.93, "gap_type": "indirect", "least_direct_gap_eV": 5.12, "band_gap_with_spin_orbit_eV": 4.59, "sizes_of_the_largest_moments_within_atomic_spheres_μB": {"Mn": 4.43}}, "measured": ["Measured on TlMnCl3 (phase not stated): ordered moment 4.7 μB (for Mn, 77 K).", "Measured on TlMnCl3 (phase not stated): ordered moment 4.7 μB (for Mn, 4.2 K, neutron diffraction)."], "ground_state": {"method": "r²SCAN+U+rVV10", "program": "dft", "energy_above_hull_meV_per_atom": 16, "band_gap_eV": 4.18, "band_gap_with_spin_orbit_eV": 3.85, "magnetic_order": "antiferromagnetic"}, "notes_on_the_results": {"notes": ["The gap with spin–orbit coupling is HSE06's, less the 0.34 eV that the coupling takes from the gap in r²SCAN+U+rVV10 on this structure.", "The remaining notes are on the crystal's structure and ground state.", "The crystal lies 16 meV per atom above another structure of this formula, one from the Materials Project in space group Pnma."]}, "run_times": {"this_property": ["HSE06 single point with band energies (10 atoms, 3×3×3 k-mesh, bands at 3 k-points, spin-polarised): 25 s on 16 vCPUs (AMD EPYC)."]}}